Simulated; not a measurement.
{"material": "amorphous SiO₂/largely crystalline HfO₂ with an oxide layer of 50% Lu and 50% Y", "family": "dipole layers between amorphous silica and largely crystalline hafnia", "design": {"dopant": "Lu", "codopant": "Y", "share": 50}, "added_cations_1e14_per_cm2": {"Lu": 3.63, "Y": 3.63}, "method": "Learned potentials made this structure. NEP89 quenched the two films, and PET-MAD relaxed them, and then, with every mass set to 25 u, melted the middle of the stack at 5000 K, held it at 3200 K for 4.5 ps, cooled it to 1400 K in 9 ps and then to 100 K, and relaxed it. r²SCAN at 500 eV (PAW, Γ point, dipole correction) then relaxed it for up to 12 steps, towards 0.12 eV/Å. Atoms tagged 0 stayed where the potentials put them, and those tagged 2 moved as one body. The undoped stacks' and crystalline oxides' values were calculated beforehand in the DFT code, with the same PAW files. A threshold shift is the vacuum step of a blank, which is the same stack with a layer of HfO₂, less this stack's.", "check_against_measurements": "This method missed its check: for six elements, differences between mean shifts were 0.32 V off, where 0.25 was allowed and predicting no change gives 0.44. That supports a large change's direction, and not its size. The other quantities are unchecked. No measured shift was compared for Lu. Measured with Y alone, in other stacks: −0.14 V for 0.1 nm of its oxide, and −0.22 V for 0.7 nm (Zheng et al., IEEE Transactions on Electron Devices, 2022).", "limits": "There is no silicon channel, gate metal or fixed charge, and the layer was put at the interface by hand. The potentials have no explicit long-range electrostatics. PET-MAD's energies favour large dipoles more than r²SCAN's do, so it probably exaggerates differences between layers. The slab's free faces can set its gap. The melt's height is fixed by an assumed volume for each oxide, which the added thickness mostly repeats.", "note": "This is one small glass. Its step scatters from glass to glass by 0.6 to 1.2 V, depending on the layer, so only the mean of many is a prediction. A state's shares are as the DFT code divides it among the atoms, and another division would give other shares.", "zero_of_the_shifts": "The blank only adds HfO₂ to HfO₂, which should shift nothing, yet its vacuum step lies 0.26 ± 0.05 V from that of the stack with no layer, for an unknown cause. So the zero of these shifts is unsure by about that much, and those from the blank were mostly more negative than the measured ones.", "threshold_shift_of_all_cells_V": {"mean": -0.373, "standard_error": 0.077, "cells": 128, "mean_from_the_stack_with_no_layer": -0.108}, "r2SCAN": {"vacuum_step_hafnia_less_silica_eV": -0.889, "slab_gap_eV": 4.3, "highest_filled_state_shares": {"O": 0.95, "Si": 0.0, "Hf": 0.04, "Y": 0.0, "Lu": 0.01}, "lowest_empty_state_shares": {"O": 0.59, "Si": 0.06, "Hf": 0.14, "Y": 0.14, "Lu": 0.07}, "threshold_shift_V": -0.499, "largest_force_left_eV_per_angstrom": 0.508, "dopants": {"Lu": {"effective_coordination_number": 6.18, "oxygen_bond_angstrom": 2.257, "share_of_its_oxygens_on_Si": 0.33, "share_of_its_oxygens_on_Hf": 0.75}, "Y": {"effective_coordination_number": 4.93, "oxygen_bond_angstrom": 2.225, "share_of_its_oxygens_on_Si": 0.63, "share_of_its_oxygens_on_Hf": 0.47}}, "Si_O_Si_bridges": 39, "oxygens_on_one_Si": 18, "O_O_bonds": 0}, "structure_from_the_learned_potentials": {"cell_angstrom": [10.5, 10.5, 29.0], "elements": "O O O Si O O Si Si O O O O O O Si O O Si Si O O O Si O O Si Si Si Si O O O Si Si O O O O O O O O O Si O Si O O O O O O Si Si Si O Si O Si O Si O O Si O Si Si O O O O O O O Hf O O O Hf O O O Hf O O O O Hf Hf Hf O Hf Hf Hf O Hf Hf O Hf O Hf Hf O O O Hf Hf O O O O O Hf O O O Hf O O O Hf Hf O Hf O Hf Hf O O O O O O O O O Hf O O O O O O O O O O Y O Y O Y Lu O O O Y O Lu Lu O Lu O O", "tags": "00101011101100111000011000001111010101111000110011001100011111110000110021212221121112122211212111211121221221111212221222212111111222112222121211111111111111111111", "positions_angstrom": [[1.993, 1.491, 8.847], [4.124, 2.274, 7.45], [3.479, 3.305, 14.926], [9.264, 4.665, 5.926], [0.238, 1.478, 10.899], [5.684, 2.677, 5.418], [6.125, 10.119, 8.812], [3.45, 4.971, 10.618], [9.062, 0.754, 15.465], [8.797, 4.752, 7.48], [7.935, 8.784, 11.675], [0.625, 5.728, 9.71], [2.145, 7.383, 7.91], [10.11, 0.345, 8.602], [6.568, 5.095, 10.999], [9.083, 0.185, 12.989], [3.573, 3.801, 9.5], [0.971, 0.713, 7.839], [4.201, 2.12, 5.844], [4.209, 0.537, 5.482], [8.827, 8.846, 5.935], [5.292, 2.642, 11.893], [9.565, 1.426, 9.81], [0.707, 1.694, 6.556], [6.186, 9.282, 5.915], [2.077, 8.446, 6.677], [9.853, 7.606, 6.245], [4.667, 9.713, 6.303], [5.342, 1.143, 11.41], [6.476, 0.34, 12.353], [7.205, 4.562, 12.385], [6.838, 4.408, 9.54], [0.854, 7.152, 8.874], [6.735, 6.427, 15.416], [7.365, 2.613, 7.549], [4.922, 5.091, 11.338], [4.688, 10.034, 7.891], [2.558, 8.824, 12.098], [3.11, 6.58, 10.454], [1.086, 8.264, 10.048], [3.94, 0.467, 11.9], [10.065, 7.369, 7.871], [2.804, 2.816, 5.271], [7.881, 3.848, 8.467], [5.737, 0.861, 9.829], [9.436, 1.396, 14.006], [1.689, 9.894, 7.282], [1.978, 3.761, 7.548], [10.036, 4.617, 12.025], [7.038, 6.593, 10.73], [3.549, 8.567, 6.002], [7.71, 10.076, 7.938], [4.464, 2.826, 16.128], [0.777, 5.293, 11.311], [2.926, 2.761, 8.417], [8.186, 3.61, 5.252], [1.425, 3.113, 6.163], [6.159, 8.795, 9.726], [7.965, 10.375, 11.858], [5.424, 8.123, 12.24], [6.56, 8.073, 11.132], [7.143, 0.31, 17.322], [8.309, 0.639, 10.497], [2.051, 7.626, 11.212], [9.304, 6.249, 5.509], [7.235, 2.443, 5.927], [7.643, 9.903, 6.328], [7.726, 0.898, 5.636], [9.026, 2.908, 9.33], [2.179, 4.412, 11.507], [0.268, 4.088, 5.592], [0.856, 7.983, 5.694], [8.351, 4.813, 23.695], [7.075, 8.336, 18.917], [1.807, 3.06, 23.319], [1.825, 1.323, 19.75], [8.349, 1.313, 23.691], [0.336, 10.061, 21.934], [9.722, 8.31, 22.22], [4.146, 8.251, 20.184], [4.25, 4.776, 19.981], [0.334, 3.062, 21.932], [1.949, 9.765, 15.946], [6.692, 5.778, 16.93], [6.974, 5.007, 19.653], [3.059, 10.068, 21.736], [1.825, 9.76, 18.031], [1.808, 10.061, 23.321], [1.808, 6.559, 23.315], [7.059, 6.56, 23.323], [3.887, 8.793, 15.804], [2.761, 3.135, 19.518], [4.474, 8.313, 22.218], [2.981, 9.947, 19.686], [3.102, 8.313, 23.687], [8.154, 10.059, 19.613], [2.892, 6.597, 19.633], [6.957, 1.169, 19.87], [7.055, 3.06, 23.32], [5.94, 3.157, 15.48], [8.092, 3.041, 19.631], [5.515, 4.893, 18.304], [0.659, 1.312, 23.747], [5.453, 5.967, 14.591], [3.102, 4.81, 23.686], [9.722, 1.311, 22.22], [9.007, 4.61, 13.709], [5.911, 8.314, 23.748], [5.584, 3.06, 21.93], [10.289, 4.381, 15.199], [9.435, 1.346, 20.06], [4.446, 1.303, 16.6], [5.532, 1.131, 18.385], [3.06, 6.562, 21.732], [1.663, 8.285, 19.998], [5.586, 6.562, 21.933], [4.469, 1.31, 22.22], [0.661, 4.814, 23.745], [4.265, 1.427, 19.953], [8.31, 10.061, 21.736], [7.057, 10.061, 23.32], [9.72, 4.811, 22.22], [8.352, 8.311, 23.693], [5.173, 8.293, 17.246], [0.661, 8.308, 23.746], [0.388, 8.222, 18.416], [8.153, 6.689, 19.592], [1.561, 6.614, 18.039], [9.435, 8.318, 20.126], [6.545, 2.987, 18.129], [9.406, 6.738, 18.059], [8.308, 6.561, 21.737], [0.336, 6.56, 21.926], [5.91, 4.811, 23.744], [8.402, 2.682, 14.082], [1.446, 3.194, 17.836], [4.473, 4.811, 22.216], [5.908, 1.31, 23.746], [3.055, 3.056, 21.732], [3.101, 1.312, 23.695], [1.724, 4.812, 19.869], [8.306, 3.064, 21.736], [0.292, 8.655, 16.196], [5.588, 10.062, 21.927], [4.592, 9.839, 18.328], [9.424, 4.752, 20.028], [4.079, 3.603, 17.565], [5.236, 4.072, 13.504], [0.444, 1.86, 13.724], [8.629, 9.284, 16.268], [9.186, 2.937, 17.888], [1.371, 2.972, 15.463], [0.341, 1.3, 18.286], [9.553, 9.928, 18.151], [4.383, 6.657, 18.062], [1.095, 6.672, 12.122], [1.702, 0.576, 12.15], [2.379, 10.356, 14.116], [4.188, 9.318, 13.388], [7.765, 2.297, 16.351], [6.716, 8.072, 15.841], [0.213, 4.901, 18.297], [8.121, 6.135, 14.644], [1.156, 1.037, 16.306]]}, "structure_after_r2SCAN": {"cell_angstrom": [10.5, 10.5, 29.0], "elements": "O O O Si O O Si Si O O O O O O Si O O Si Si O O O Si O O Si Si Si Si O O O Si Si O O O O O O O O O Si O Si O O O O O O Si Si Si O Si O Si O Si O O Si O Si Si O O O O O O O Hf O O O Hf O O O Hf O O O O Hf Hf Hf O Hf Hf Hf O Hf Hf O Hf O Hf Hf O O O Hf Hf O O O O O Hf O O O Hf O O O Hf Hf O Hf O Hf Hf O O O O O O O O O Hf O O O O O O O O O O Y O Y O Y Lu O O O Y O Lu Lu O Lu O O", "tags": "00101011101100111000011000001111010101111000110011001100011111110000110021212221121112122211212111211121221221111212221222212111111222112222121211111111111111111111", "positions_angstrom": [[1.993, 1.491, 8.847], [4.124, 2.274, 7.45], [3.691, 3.12, 14.514], [9.264, 4.665, 5.926], [0.24, 1.523, 10.853], [5.684, 2.677, 5.418], [6.129, 10.138, 8.8], [3.581, 5.037, 10.524], [9.38, 0.845, 15.408], [8.797, 4.752, 7.48], [8.043, 8.766, 11.614], [0.697, 5.807, 9.819], [2.145, 7.383, 7.91], [10.11, 0.345, 8.602], [6.706, 5.165, 10.923], [9.026, 0.12, 13.069], [3.586, 3.769, 9.514], [0.971, 0.713, 7.839], [4.201, 2.12, 5.844], [4.209, 0.537, 5.482], [8.827, 8.846, 5.935], [5.86, 2.765, 11.756], [9.561, 1.447, 9.791], [0.707, 1.694, 6.556], [6.186, 9.282, 5.915], [2.077, 8.446, 6.677], [9.853, 7.606, 6.245], [4.667, 9.713, 6.303], [5.498, 1.278, 11.378], [6.452, 0.219, 12.307], [7.383, 4.78, 12.335], [6.83, 4.41, 9.493], [0.854, 7.152, 8.874], [6.774, 6.543, 15.273], [7.365, 2.613, 7.549], [5.052, 5.166, 11.223], [4.688, 10.034, 7.891], [3.128, 9.079, 11.417], [3.279, 6.604, 10.178], [1.156, 8.326, 9.971], [4.042, 0.892, 11.992], [10.065, 7.369, 7.871], [2.804, 2.816, 5.271], [7.881, 3.848, 8.467], [5.758, 0.893, 9.795], [9.596, 1.416, 13.886], [1.689, 9.894, 7.282], [1.978, 3.761, 7.548], [10.328, 4.945, 12.252], [7.18, 6.633, 10.52], [3.549, 8.567, 6.002], [7.71, 10.076, 7.938], [4.716, 2.701, 15.696], [1.032, 5.552, 11.429], [2.926, 2.761, 8.417], [8.186, 3.61, 5.252], [1.425, 3.113, 6.163], [6.176, 8.838, 9.733], [7.993, 10.348, 11.847], [5.582, 7.991, 12.223], [6.666, 8.051, 11.064], [7.251, 0.212, 17.154], [8.316, 0.685, 10.532], [2.382, 7.796, 10.934], [9.304, 6.249, 5.509], [7.235, 2.443, 5.927], [7.643, 9.903, 6.328], [7.726, 0.898, 5.636], [9.017, 2.923, 9.329], [2.39, 4.602, 11.571], [0.268, 4.088, 5.592], [0.856, 7.983, 5.694], [8.253, 4.674, 23.217], [6.889, 8.251, 18.542], [1.709, 2.921, 22.841], [1.691, 1.152, 19.247], [8.251, 1.174, 23.213], [0.237, 9.922, 21.456], [9.624, 8.171, 21.742], [4.084, 8.117, 19.623], [4.14, 4.587, 19.502], [0.235, 2.923, 21.454], [2.018, 9.508, 15.526], [6.632, 6.026, 16.844], [6.821, 4.905, 19.282], [2.96, 9.929, 21.258], [1.71, 9.55, 17.595], [1.709, 9.922, 22.844], [1.71, 6.42, 22.837], [6.96, 6.421, 22.845], [3.948, 8.722, 15.478], [2.629, 2.963, 19.09], [4.376, 8.174, 21.74], [2.869, 9.823, 19.217], [3.004, 8.174, 23.21], [8.086, 9.977, 19.103], [2.75, 6.423, 19.153], [6.823, 1.046, 19.532], [6.956, 2.921, 22.842], [6.081, 3.512, 15.297], [8.072, 2.942, 19.204], [5.425, 4.74, 17.913], [0.561, 1.172, 23.27], [5.529, 6.054, 14.421], [3.004, 4.671, 23.208], [9.623, 1.172, 21.742], [9.115, 4.67, 13.743], [5.812, 8.175, 23.27], [5.485, 2.92, 21.452], [10.345, 4.313, 15.261], [9.353, 1.207, 19.54], [5.23, 1.211, 15.892], [5.489, 1.084, 18.053], [2.962, 6.423, 21.254], [1.56, 8.111, 19.577], [5.488, 6.423, 21.455], [4.371, 1.171, 21.742], [0.562, 4.674, 23.267], [4.136, 1.323, 19.537], [8.211, 9.922, 21.259], [6.959, 9.922, 22.842], [9.621, 4.672, 21.742], [8.254, 8.172, 23.215], [5.182, 8.145, 17.099], [0.563, 8.169, 23.268], [0.286, 8.055, 18.002], [8.009, 6.57, 19.085], [1.462, 6.474, 17.551], [9.305, 8.176, 19.645], [6.543, 2.905, 17.793], [9.296, 6.612, 17.584], [8.21, 6.422, 21.259], [0.238, 6.421, 21.448], [5.811, 4.672, 23.267], [8.524, 2.666, 13.903], [1.395, 3.048, 17.388], [4.374, 4.672, 21.738], [5.81, 1.171, 23.268], [2.957, 2.917, 21.255], [3.002, 1.173, 23.218], [1.606, 4.663, 19.383], [8.207, 2.925, 21.258], [0.262, 8.512, 15.694], [5.49, 9.923, 21.449], [4.462, 9.861, 17.849], [9.312, 4.631, 19.53], [4.11, 3.155, 17.178], [5.303, 4.234, 13.302], [0.581, 1.837, 13.502], [8.73, 9.222, 15.713], [9.134, 2.83, 17.447], [1.592, 2.922, 15.177], [0.283, 1.116, 17.678], [9.531, 9.735, 17.666], [4.224, 6.446, 17.62], [1.554, 6.959, 12.074], [1.868, 0.562, 11.846], [2.292, 9.937, 13.625], [4.392, 9.405, 13.198], [7.665, 2.116, 16.037], [6.708, 8.185, 15.582], [0.08, 4.756, 17.69], [8.225, 6.206, 14.648], [1.648, 0.912, 15.894]]}, "run_times": ["melt and quench of 2 cells with the learned potential PET-MAD, 64 runs (164 atoms): 2,047 to 5,212 s each on 4 vCPUs (AMD EPYC, Intel Xeon).", "r²SCAN relaxation, 128 runs (164 atoms): 135 to 1,045 s each on 16 vCPUs (AMD EPYC, Intel Xeon).", "HSE06 single point, 4 runs (164 atoms): 810 to 1,024 s each on 16 vCPUs (Intel Xeon)."]}